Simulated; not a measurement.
{"material": "amorphous LaAlO₃", "defect": "Zr in place of Al", "method": "These results are calculated by density functional theory, in the hybrid HSE06 unless a key names another functional. The film is modelled by 6 periodic cells, with no surface, which were chosen from 8 for a low energy and a wide gap. First the learned potential PET-MAD-S 1.6 quenched them from the melt at about 60 K/ps, with springs to keep hot anions from pairing. r²SCAN then aged each by keeping whichever of over 100 local disturbances lowered it, and r²SCAN+rVV10 relaxed it to zero stress. Plain r²SCAN then relaxed its atoms once more. Each site is a random Al atom of a cell. The film only relaxes about the defect, and isn't melted or annealed with it, so an impurity that was there during growth may be bonded otherwise. Our plane-wave PAW DFT code relaxed each charge at fixed volume and spin, first in r²SCAN (500 eV) from distorted starts and from the neighbouring charges' structures, and then in HSE06 (450 eV) from the best of those, at the k-point (¼, ¼, ¼), with Γ too for the band edges. Spin–orbit coupling and zero-point motion are left out. Charged cells have Kumagai and Oba's correction, and vertical levels that of Gake et al., both in our own code, with the film's dielectric constants from perturbation theory in r²SCAN, at Γ in one to three of its cells.", "known_error": "In our tests, mostly on vacancies, H and main-group guests in oxides and nitrides, a site's thermodynamic level in HSE06 moved by 0.05 eV in VASP at the same structures (root mean square), by 0.2 in a cell four times as large, and by 0.2 with 60% more starts, which moved a mean of six sites by 0.1. Most hardly moved, and a few by 1 eV or more. Those starts moved HSE06's vertical levels by 0.4 eV, and formation energies in both HSE06 and r²SCAN by 0.2, apart from two sites in Si₃N₄. Where we compared them, HSE06's gaps of such cells lay from about 1.5 eV under measured ones (SiO₂ and AlN) to about 1 over (Nb₂O₅), so whether a level near an edge is in a real film's gap isn't settled.", "check_against_measurements": "In HSE06, eleven vertical levels in amorphous oxides were 0.9 eV from measured absorption, photoemission and detrapping energies (root mean square), which misses our bar of 0.6, though an absorption also has the attraction that these leave out. The error in a change was 1.2 eV, against 2.1 for predicting none. HSE06's thermodynamic levels in two silicate glasses failed against redox potentials in melts: under 80% of pairs were in order, and changes were worse than predicting none. A melt compensates each charge and these cells don't, and the errors follow the defect's charge, by about 1 eV for each unit.", "definitions": "A level is the Fermi level at which two relaxed charges are equal in energy, whatever barrier lies between them. A vertical level keeps the atoms of its first charge, and has no attraction between electron and hole. Each method's edges are its own highest filled and lowest empty levels of the same cell with nothing added. They can be tail states, and they and the film's own traps can lie on the miscoordinated atoms that a fast quench leaves. U is the level at which a charge gains an electron less that at which it loses one. It is given only at sites where every carrier is on or beside the defect, and the spin on the Zr changes in both steps with no bond between anions made or broken, so its mean needn't be the difference of the mean levels. A carrier counts as spread if under about half of it lies in a sphere of 15 atoms' volume. So small a cell can't hold a shallow, hydrogen-like state. A state with no unpaired electron is spin-restricted. Each method has its own state of each charge, which is the lowest that it found, except that one with a spread carrier has to be 0.7 eV lower to count, and one with a carrier trapped elsewhere 0.5 eV. Charges that weren't tried can be lower, as the film itself can trap further carriers. A bond is any contact within 0.45 Å of the covalent radii's sum that no third atom bridges at over 80°. Formation energies have the Fermi level at the method's own valence edge, and exchange atoms with ω-Zr and fcc Al. They leave out what the glass itself gained, where undoing the defect shows a gain. If the Zr held all the change, its formal valence would be the charge plus 3. An atom's spin or share is that in its Voronoi cell.", "charges_tried": ["+1", "0", "−1"], "site": "6 of 6", "place_angstrom": [9.94, 8.57, 10.46], "bonds_of_the_Al_that_was_there_in_r2scan": "O at 1.71, O at 1.72, O at 1.77, O at 1.79 Å", "the_host_cells_atoms_by_number_of_bonds_in_r2scan": {"Al": {"4": 16, "5": 5}, "La": {"6": 9, "7": 7, "8": 5}, "O": {"3": 21, "4": 41, "5": 1}}, "structure_before_relaxing_made_from_the_r2scan_host": {"lattice_angstrom": [[11.279, -0.109, -0.594], [-0.114, 11.239, 0.121], [-0.589, 0.108, 11.997]], "positions_angstrom": {"Al1": [1.31, 3.86, 5.98], "Al2": [10.45, 3.43, 3.3], "Al3": [5.85, 9.24, 1.19], "Al4": [0.14, 8.69, 5.21], "Al5": [9.59, 3.07, 6.33], "Al6": [3.1, 6.09, 8.29], "Al7": [7.46, 5.96, 12.18], "Al8": [9.51, 1.26, 1.74], "Al9": [6.97, 2.63, 9.95], "Al10": [7.73, 1.95, 4.01], "Al11": [1.02, 6.56, 10.64], "Al12": [4.09, 8.03, -1.28], "Al13": [3.2, 5.83, 5.51], "Al14": [5.57, 4.39, 4.13], "Al15": [6.9, 6.48, 2.33], "Al16": [8.65, 10.23, 0.07], "Al17": [3.39, 0.26, 1.31], "Al18": [0.38, 6.06, 7.49], "Al19": [2.9, 1.43, 7.67], "Al20": [5.07, 5.32, 10.15], "La21": [3.29, 6.24, 1.86], "La22": [3.0, 9.24, 7.44], "La23": [2.47, 3.36, 10.62], "La24": [6.49, 8.39, 9.4], "La25": [5.67, 3.47, 7.23], "La26": [9.36, 8.52, 7.25], "La27": [5.06, 0.09, 10.19], "La28": [9.08, 5.77, 5.07], "La29": [-0.38, 6.76, 2.0], "La30": [3.41, 9.26, 3.7], "La31": [6.19, -0.03, 6.46], "La32": [8.96, 0.56, 8.91], "La33": [5.91, 2.95, 1.12], "La34": [8.55, 9.72, 3.63], "La35": [10.47, 3.39, 11.4], "La36": [0.28, 0.66, 5.88], "La37": [0.44, 10.24, 2.09], "La38": [1.14, 11.13, 10.22], "La39": [2.35, 2.95, 2.93], "La40": [5.87, 7.34, 5.69], "La41": [8.49, 5.42, 9.06], "O42": [10.05, 6.24, 7.57], "O43": [7.8, 10.11, 7.71], "O44": [4.28, 4.52, 11.52], "O45": [10.02, 9.05, 0.05], "O46": [1.57, 4.68, 1.62], "O47": [5.45, 8.87, -0.49], "O48": [0.56, 2.77, 4.67], "O49": [4.42, 1.54, 6.82], "O50": [6.34, 4.17, 9.41], "O51": [10.55, 2.68, 1.72], "O52": [10.29, 0.15, 2.89], "O53": [5.69, 7.78, 2.22], "O54": [6.78, 5.72, 3.92], "O55": [6.08, 1.93, 11.24], "O56": [4.24, 6.98, 9.54], "O57": [7.68, 0.33, 4.65], "O58": [6.68, 1.51, 8.58], "O59": [2.32, 4.55, 4.65], "O60": [10.34, 9.75, 5.46], "O61": [2.46, 0.36, 2.83], "O62": [4.8, 9.48, 5.58], "O63": [2.11, 10.65, 0.44], "O64": [2.74, 9.44, 9.84], "O65": [7.03, 6.85, 7.61], "O66": [8.15, 7.94, 5.11], "O67": [3.2, 1.43, 9.42], "O68": [1.76, 11.21, 7.68], "O69": [3.74, 1.91, 0.81], "O70": [6.9, 5.05, 1.28], "O71": [7.93, 1.84, 2.27], "O72": [5.0, 10.03, 8.38], "O73": [-0.17, 7.5, 11.46], "O74": [1.76, 8.05, 2.31], "O75": [3.71, 7.02, 6.89], "O76": [9.73, 0.44, 0.22], "O77": [6.35, 2.88, 4.53], "O78": [10.95, 4.28, 6.1], "O79": [9.6, 5.23, -0.3], "O80": [10.29, 5.15, 3.21], "O81": [9.19, 2.9, 4.52], "O82": [7.48, 9.91, 1.35], "O83": [4.47, 4.18, 2.79], "O84": [6.51, 6.32, 10.75], "O85": [10.36, 9.87, 9.31], "O86": [1.48, 6.78, 8.87], "O87": [7.29, 10.44, 10.52], "O88": [0.49, 1.96, 10.84], "O89": [10.61, 8.47, 3.05], "O90": [1.66, 9.57, 5.23], "O91": [8.7, 2.83, 9.94], "O92": [10.01, 1.5, 6.92], "O93": [2.48, 7.03, 11.57], "O94": [4.65, 10.42, 1.75], "O95": [8.7, 7.77, 9.56], "O96": [3.88, 4.6, 8.82], "O97": [0.07, 7.25, 6.17], "O98": [4.83, 4.97, 5.63], "O99": [0.63, 4.86, 10.64], "O100": [8.22, 4.0, 6.88], "O101": [8.39, 7.03, 1.53], "O102": [3.68, 6.97, 4.21], "O103": [1.99, 5.31, 6.94], "O104": [1.78, 2.51, 6.96], "Zr105": [9.94, 8.57, 10.46]}}, "gap_in_hse06_ev": 5.2, "gap_in_r2scan_ev": 4.15, "levels": [{"charges": "+1/0", "above_valence_edge_in_hse06_ev": 4.4, "below_conduction_edge_in_hse06_ev": 0.8, "above_valence_edge_in_r2scan_ev": 3.56}, {"charges": "0/−1", "above_valence_edge_in_hse06_ev": 4.7, "below_conduction_edge_in_hse06_ev": 0.5, "above_valence_edge_in_r2scan_ev": 3.93}], "vertical_levels": [{"from_charge": "0", "to_charge": "+1", "above_valence_edge_in_hse06_ev": 2.92, "below_conduction_edge_in_hse06_ev": 2.28}, {"from_charge": "−1", "to_charge": "0", "above_valence_edge_in_hse06_ev": 3.76, "below_conduction_edge_in_hse06_ev": 1.44}], "u_by_charge_in_hse06_ev": {"0": 0.3}, "states_in_hse06": [{"charge": "+1", "unpaired_electrons": 0, "lowest_of_the_charges_tried_at_fermi_levels": "below 4.40 eV", "formation_energy_in_r2scan_ev": -1.84, "correction_included_in_hse06_ev": 0.27, "bonds_of_the_added_Zr": "O at 1.92, O at 1.94, O at 1.98, O at 2.03, O at 2.30 Å", "unpaired_electrons_tried_in_either_method": [0], "starts": {"HSE06": 1, "r²SCAN": 9}, "largest_force_ev_per_angstrom": 0.032, "relaxed_positions_of_atoms_that_moved_over_0.15_angstrom": {"La24": [6.39, 8.23, 9.26], "La26": [9.41, 8.51, 7.09], "La28": [8.96, 5.61, 5.08], "La29": [-0.41, 6.74, 2.15], "La32": [9.35, 0.93, 9.1], "La37": [0.57, 10.21, 2.3], "La41": [8.45, 5.3, 8.95], "O42": [9.97, 6.23, 7.34], "O43": [7.26, 9.2, 7.24], "O45": [10.08, 9.16, 0.4], "O49": [4.58, 1.56, 6.98], "O52": [10.19, 0.08, 2.73], "O58": [6.9, 1.3, 8.74], "O64": [2.64, 9.32, 9.79], "O65": [6.74, 6.28, 7.62], "O66": [8.28, 7.78, 5.05], "O76": [9.51, 0.6, 0.07], "O85": [10.41, 9.97, 9.09], "O87": [7.78, 9.96, 10.47], "O88": [0.08, 1.83, 10.64], "O90": [1.61, 9.78, 5.06], "O91": [8.69, 2.98, 10.04], "O95": [8.65, 7.63, 9.29], "O97": [0.39, 7.5, 6.37], "O99": [0.71, 4.81, 10.76], "O100": [8.3, 3.84, 6.91], "O104": [1.91, 2.51, 6.88], "Zr105": [9.72, 8.71, 10.46]}}, {"charge": "0", "unpaired_electrons": 1, "carriers": "on or beside the defect", "lowest_of_the_charges_tried_at_fermi_levels": "above 4.40 eV and below 4.70 eV", "formation_energy_in_r2scan_ev": 1.72, "bonds_of_the_added_Zr": "O at 1.95, O at 1.97, O at 2.05, O at 2.06, O at 2.32 Å", "atoms_with_most_spin": [{"atom": "Zr105", "spin": 0.3}, {"atom": "La38", "spin": 0.13, "from_the_added_atom_angstrom": 3.5, "bonds": "O at 2.26, O at 2.32, O at 2.44, O at 2.45, O at 2.56, O at 2.63 Å"}, {"atom": "La37", "spin": 0.12, "from_the_added_atom_angstrom": 3.6, "bonds": "O at 2.40, O at 2.40, O at 2.50, O at 2.52, O at 2.54, O at 2.64, O at 3.01 Å"}], "unpaired_electrons_tried_in_either_method": [1], "starts": {"HSE06": 1, "r²SCAN": 12}, "largest_force_ev_per_angstrom": 0.013, "relaxed_positions_of_atoms_that_moved_over_0.15_angstrom": {"La24": [6.4, 8.25, 9.26], "La25": [5.78, 3.58, 7.21], "La26": [9.38, 8.49, 7.08], "La29": [-0.46, 6.85, 2.11], "La32": [9.37, 0.89, 9.16], "La35": [10.5, 3.55, 11.49], "O42": [9.98, 6.19, 7.43], "O43": [7.2, 9.17, 7.2], "O45": [9.95, 8.98, 0.4], "O49": [4.56, 1.57, 7.03], "O58": [6.93, 1.32, 8.72], "O63": [2.24, 10.75, 0.4], "O65": [6.7, 6.29, 7.63], "O66": [8.23, 7.81, 4.97], "O76": [9.57, 0.5, 0.15], "O85": [10.36, 9.92, 8.78], "O87": [7.78, 10.03, 10.44], "O88": [0.12, 1.91, 10.7], "O91": [8.68, 2.98, 10.08], "O95": [8.63, 7.67, 9.27], "O104": [1.9, 2.52, 6.87], "Zr105": [9.76, 8.81, 10.41]}}, {"charge": "−1", "unpaired_electrons": 0, "carriers": "on or beside the defect", "lowest_of_the_charges_tried_at_fermi_levels": "above 4.70 eV", "formation_energy_in_r2scan_ev": 5.65, "correction_included_in_hse06_ev": -0.07, "bonds_of_the_added_Zr": "O at 1.95, O at 2.01, O at 2.06, O at 2.10, O at 2.36 Å", "other_minima": [{"uncorrected_energy_over_this_in_hse06_ev": 0.01, "unpaired_electrons": 2, "carriers": "some trapped elsewhere in the film"}, {"uncorrected_energy_over_this_in_hse06_ev": 0.11, "unpaired_electrons": 0}], "unpaired_electrons_tried_in_either_method": [0, 2], "starts": {"HSE06": 3, "r²SCAN": 18}, "largest_force_ev_per_angstrom": 0.025, "relaxed_positions_of_atoms_that_moved_over_0.15_angstrom": {"La24": [6.4, 8.26, 9.25], "La25": [5.79, 3.6, 7.22], "La26": [9.37, 8.48, 7.08], "La29": [-0.47, 6.89, 2.1], "La32": [9.43, 0.81, 9.32], "La35": [10.5, 3.59, 11.51], "La37": [0.47, 10.35, 1.82], "O42": [9.99, 6.18, 7.45], "O43": [7.16, 9.14, 7.16], "O45": [9.91, 8.94, 0.4], "O46": [1.66, 4.54, 1.57], "O49": [4.58, 1.58, 7.02], "O50": [6.29, 4.03, 9.47], "O52": [10.23, 0.11, 2.74], "O53": [5.61, 7.7, 2.11], "O58": [6.94, 1.3, 8.73], "O63": [2.33, 10.73, 0.37], "O65": [6.69, 6.25, 7.62], "O66": [8.21, 7.79, 4.93], "O76": [9.51, 0.52, 0.14], "O85": [10.37, 9.87, 8.67], "O87": [7.74, 10.03, 10.43], "O88": [0.23, 1.98, 10.8], "O91": [8.7, 2.98, 10.09], "O92": [10.15, 1.49, 6.98], "O95": [8.61, 7.68, 9.23], "O104": [1.92, 2.53, 6.88], "Zr105": [9.77, 8.83, 10.4]}}]}